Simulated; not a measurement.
{"material": "amorphous La₀.₉Hf₀.₁O₀.₉₄N₀.₄ on 4H-SiC", "family": "amorphous insulators on GaN and silicon carbide", "design": {"channel": "4H-SiC", "host": "La", "guest": "Hf", "share": 0.1, "nitrogen": 0.3}, "what": "one cell of amorphous La₀.₉Hf₀.₁O₀.₉₄N₀.₄", "formula": "Hf4La36N16O38", "method": "Quenched from the melt with the learned potential PET-MAD, which also gave the vibrations, and relaxed with its cell in r²SCAN (our DFT code). The gap with vibrations is from one snapshot, so its difference from the gap at rest is noisy. A gap is at Γ. It passes over one filled level for every 20 anions, and up to as many empty ones that are spread over fewer than ten atoms. The optical permittivity is from r²SCAN in VASP.", "check_against_measurements": {"summary": "Barriers for holes were compared with 18 photoemission values from three groups, mostly of simple oxides on GaN. A change of insulator within one group's values was 0.63 eV off, against 1.03 eV for predicting no change, but among the metal oxides alone it was hardly better than predicting no change. Barriers for electrons failed the same check (1.6 eV off, no better than no change), and oxynitrides, the interface's own dipole and the other properties are unchecked.", "properties": {"barrier for holes": {"bar": "missed, with an error in a change of 0.63 eV, where 0.5 was allowed and predicting no change gives 1.03", "least_change_taken_as_resolved": "0.65 eV"}}, "failed": {"barrier for electrons": "an error in a change of 1.63 eV, against a bar of 0.50 and 1.60 for predicting no change"}}, "known_limit": "Against 12 measured cases on GaN and SiC, ten of this method's conduction edges were within about 0.8 eV, as often high as low. MgO's was about 3 eV too low, and that of an oxide of Al and Ti 1.5 eV too high. So a change in the barrier for electrons between insulators was no better than predicting none.", "caveats": ["By our own rule, a cell is partly crystallised if its cations' strongest Bragg peak is over half a perfect crystal's. Glassy ones have 0.15 to 0.4 of it, and some lie between.", "The hybrid's gaps of these glasses can miss those of real films by about 2 eV either way. Silica's is 9.9 eV against a measured 8.9 (Afanas'ev and Stesmans, 2000), and MgO's barriers on GaN are 2.3 eV for holes and 0.1 for electrons, against a measured 1.2 and 2.8 (Supardan and colleagues, 2019)."], "quench_ps": 14.4, "partly_crystallised": false, "density_g_cm3": 6.053, "optical_permittivity_zz": 4.868, "gap_ev": {"r2scan": 2.036, "hse06": 2.75, "dielectric_dependent_pbe0": 3.166, "dielectric_dependent_pbe0_with_vibrations": 3.153}, "cations": {"Hf": {"anions_around": 4.75, "median_bond_angstrom": 2.063}, "La": {"anions_around": 5.667, "median_bond_angstrom": 2.447}}, "largest_force_left_ev_angstrom": 0.056, "structure_from_learned_potential": {"lattice_angstrom": [[12.12, 0.0, 0.0], [0.0, 12.12, 0.0], [0.0, 0.0, 12.12]], "sites_fractional": [["La", 0.3176, 0.2846, 0.3133], ["O", 0.147, 0.4387, 0.7176], ["La", 0.9334, 0.1408, 0.4045], ["La", 0.6702, 0.8633, 0.3084], ["O", 0.5929, 0.7026, 0.3757], ["La", 0.2263, 0.7063, 0.3988], ["La", 0.383, 0.8922, 0.1039], ["O", 0.1931, 0.9996, 0.7446], ["O", 0.6447, 0.8138, 0.8631], ["La", 0.3369, 0.1225, 0.7981], ["O", 0.6747, 0.2952, 0.0916], ["O", 0.4633, 0.4054, 0.3796], ["O", 0.8219, 0.9126, 0.6486], ["La", 0.7596, 0.2334, 0.9207], ["O", 0.7367, 0.1169, 0.766], ["La", 0.0357, 0.3119, 0.8459], ["O", 0.4423, 0.6998, 0.0966], ["Hf", 0.8441, 0.3213, 0.6065], ["O", 0.5902, 0.6146, 0.6091], ["N", 0.4225, 0.0342, 0.9697], ["O", 0.8342, 0.6587, 0.6432], ["La", 0.6809, 0.0311, 0.5916], ["N", 0.9921, 0.2409, 0.6478], ["La", 0.0133, 0.4535, 0.347], ["La", 0.9806, 0.2292, 0.1331], ["La", 0.8718, 0.9681, 0.0511], ["O", 0.6768, 0.4845, 0.3275], ["La", 0.5581, 0.1369, 0.1309], ["N", 0.5758, 0.9287, 0.4675], ["N", 0.8898, 0.314, 0.2869], ["O", 0.5243, 0.9567, 0.215], ["La", 0.116, 0.9302, 0.2189], ["N", 0.6496, 0.3851, 0.5807], ["N", 0.2365, 0.2883, 0.9209], ["La", 0.3098, 0.4388, 0.8129], ["O", 0.5546, 0.2255, 0.9024], ["N", 0.7567, 0.7933, 0.1344], ["N", 0.902, 0.4526, 0.5189], ["La", 0.4624, 0.4696, 0.5561], ["La", 0.5903, 0.9995, 0.8708], ["O", 0.5201, 0.1778, 0.3264], ["La", 0.64, 0.6969, 0.0179], ["Hf", 0.2843, 0.6395, 0.0967], ["O", 0.2229, 0.5212, 0.1938], ["O", 0.9978, 0.8079, 0.1181], ["Hf", 0.8883, 0.7316, 0.2182], ["O", 0.5016, 0.0694, 0.7062], ["O", 0.0026, 0.0113, 0.5427], ["La", 0.2618, 0.1368, 0.0589], ["O", 0.527, 0.4511, 0.817], ["N", 0.9392, 0.1662, 0.9393], ["N", 0.8376, 0.7625, 0.3764], ["La", 0.9886, 0.6102, 0.9974], ["N", 0.0441, 0.4267, 0.0074], ["O", 0.9474, 0.919, 0.8711], ["O", 0.1098, 0.8647, 0.4014], ["O", 0.3906, 0.6204, 0.4564], ["La", 0.5584, 0.2648, 0.7157], ["N", 0.7795, 0.1821, 0.5078], ["La", 0.7746, 0.4452, 0.1689], ["N", 0.3662, 0.305, 0.6807], ["N", 0.921, 0.5718, 0.1963], ["O", 0.7044, 0.0592, 0.0174], ["N", 0.9553, 0.0494, 0.2167], ["La", 0.1778, 0.2911, 0.5822], ["La", 0.4949, 0.7686, 0.5379], ["N", 0.1691, 0.2723, 0.175], ["La", 0.4254, 0.0225, 0.3822], ["La", 0.9329, 0.0638, 0.7281], ["O", 0.6009, 0.5249, 0.1083], ["La", 0.0096, 0.5636, 0.6553], ["O", 0.1891, 0.9517, 0.0317], ["La", 0.6933, 0.5253, 0.7513], ["La", 0.9496, 0.8199, 0.513], ["La", 0.5065, 0.3858, 0.0097], ["O", 0.3318, 0.4968, 0.0052], ["La", 0.5065, 0.5688, 0.279], ["O", 0.2544, 0.7624, 0.2128], ["O", 0.823, 0.3747, 0.7702], ["O", 0.7876, 0.6118, 0.914], ["O", 0.2636, 0.139, 0.4679], ["O", 0.1814, 0.3814, 0.423], ["La", 0.191, 0.9809, 0.5463], ["O", 0.3288, 0.8576, 0.485], ["O", 0.1815, 0.6896, 0.9835], ["O", 0.0112, 0.6961, 0.8138], ["La", 0.1274, 0.8553, 0.883], ["La", 0.656, 0.301, 0.3971], ["Hf", 0.1964, 0.3969, 0.0668], ["O", 0.0761, 0.6591, 0.5118], ["La", 0.7488, 0.5938, 0.4737], ["O", 0.2985, 0.0287, 0.2263], ["O", 0.4084, 0.2667, 0.1296], ["La", 0.8288, 0.7802, 0.7937]]}, "structure_after_r2scan": {"lattice_angstrom": [[11.95, -0.073, 0.053], [-0.073, 12.473, 0.216], [0.053, 0.216, 12.053]], "sites_fractional": [["La", 0.3213, 0.275, 0.3181], ["O", 0.1498, 0.441, 0.7146], ["La", 0.9493, 0.1485, 0.4096], ["La", 0.6764, 0.8646, 0.3046], ["O", 0.5977, 0.7051, 0.3721], ["La", 0.2302, 0.7171, 0.4102], ["La", 0.3778, 0.8916, 0.1081], ["O", 0.1876, 0.9944, 0.7512], ["O", 0.6394, 0.8156, 0.8604], ["La", 0.3347, 0.1132, 0.8063], ["O", 0.6795, 0.2944, 0.0906], ["O", 0.4603, 0.4035, 0.3738], ["O", 0.8165, 0.9195, 0.6473], ["La", 0.7591, 0.23, 0.9179], ["O", 0.7329, 0.1189, 0.7641], ["La", 0.0361, 0.3091, 0.8439], ["O", 0.4371, 0.7001, 0.1003], ["Hf", 0.8466, 0.3248, 0.6037], ["O", 0.5961, 0.6048, 0.6053], ["N", 0.423, 0.0285, 0.968], ["O", 0.8398, 0.6673, 0.6346], ["La", 0.6786, 0.0376, 0.5864], ["N", 0.9933, 0.2404, 0.6506], ["La", 0.0234, 0.4515, 0.3291], ["La", 0.9676, 0.2278, 0.1353], ["La", 0.8705, 0.971, 0.0495], ["O", 0.6781, 0.488, 0.3264], ["La", 0.5568, 0.134, 0.1288], ["N", 0.5856, 0.9252, 0.4671], ["N", 0.8879, 0.3234, 0.2835], ["O", 0.5228, 0.9553, 0.217], ["La", 0.1098, 0.9303, 0.2232], ["N", 0.659, 0.3764, 0.5788], ["N", 0.2331, 0.2941, 0.9258], ["La", 0.3128, 0.435, 0.8132], ["O", 0.5499, 0.2236, 0.9098], ["N", 0.7507, 0.7893, 0.1288], ["N", 0.912, 0.4565, 0.5205], ["La", 0.4685, 0.4648, 0.5507], ["La", 0.5926, 0.997, 0.8699], ["O", 0.5253, 0.1736, 0.3328], ["La", 0.633, 0.6944, 0.0136], ["Hf", 0.2768, 0.6369, 0.1], ["O", 0.1923, 0.5216, 0.1873], ["O", 0.9968, 0.8173, 0.1095], ["Hf", 0.8877, 0.7315, 0.2067], ["O", 0.4948, 0.0719, 0.7087], ["O", 0.0088, 0.0156, 0.5452], ["La", 0.2529, 0.1406, 0.0657], ["O", 0.5341, 0.4437, 0.8183], ["N", 0.9376, 0.1641, 0.9409], ["N", 0.8489, 0.76, 0.368], ["La", 0.988, 0.6014, 0.9914], ["N", 0.033, 0.4194, 0.0059], ["O", 0.9367, 0.9187, 0.8711], ["O", 0.1158, 0.8727, 0.4075], ["O", 0.3927, 0.6198, 0.4585], ["La", 0.5564, 0.2644, 0.7214], ["N", 0.7893, 0.1843, 0.5028], ["La", 0.7739, 0.448, 0.1633], ["N", 0.3677, 0.3123, 0.6793], ["N", 0.9174, 0.5767, 0.186], ["O", 0.7014, 0.0591, 0.0188], ["N", 0.951, 0.0496, 0.2223], ["La", 0.1796, 0.295, 0.5846], ["La", 0.5061, 0.7618, 0.5362], ["N", 0.1596, 0.2723, 0.1771], ["La", 0.4304, 0.0164, 0.3831], ["La", 0.9334, 0.0639, 0.727], ["O", 0.5957, 0.5215, 0.1061], ["La", 0.0119, 0.5689, 0.6597], ["O", 0.1862, 0.9579, 0.0349], ["La", 0.6994, 0.5212, 0.7491], ["La", 0.9476, 0.8257, 0.512], ["La", 0.5046, 0.3826, 0.0129], ["O", 0.3303, 0.4964, 0.0143], ["La", 0.5097, 0.5713, 0.2787], ["O", 0.2471, 0.7553, 0.2148], ["O", 0.828, 0.375, 0.7678], ["O", 0.781, 0.6107, 0.9082], ["O", 0.2652, 0.1385, 0.4716], ["O", 0.1822, 0.3716, 0.4163], ["La", 0.1973, 0.981, 0.5526], ["O", 0.3371, 0.8551, 0.4923], ["O", 0.1828, 0.6914, 0.9822], ["O", 0.0069, 0.7012, 0.8158], ["La", 0.1183, 0.8571, 0.8946], ["La", 0.6646, 0.3002, 0.3915], ["Hf", 0.1878, 0.3965, 0.0681], ["O", 0.0854, 0.6836, 0.5357], ["La", 0.7613, 0.5918, 0.4655], ["O", 0.2977, 0.0281, 0.2292], ["O", 0.4063, 0.2576, 0.1309], ["La", 0.8248, 0.7804, 0.7895]]}, "run_times": ["r²SCAN and HSE06 on the channel's crystal in our DFT code (8 atoms): 8 s on 16 vCPUs (Intel Xeon).", "melt, quench and vibrations of the glass with PET-MAD, 6 runs (94 atoms): 1,644 to 1,760 s each on 4 vCPUs (AMD EPYC).", "r²SCAN relaxation of the glass in our DFT code, 6 runs (94 atoms): 402 to 1,306 s each on 16 vCPUs (AMD EPYC, Intel Xeon).", "levels of the glass in our DFT code, once with HSE06 and twice with dielectric-dependent PBE0, 6 runs (94 atoms): 404 to 981 s each on 16 vCPUs (AMD EPYC, Intel Xeon).", "melt and quench of the insulator on the channel with PET-MAD, 10 runs (270 atoms): 1,060 to 19,045 s each on 16 vCPUs (AMD EPYC).", "r²SCAN relaxation of the stack in our DFT code, 10 runs (366 atoms): 246 to 635 s each on 16 vCPUs (AMD EPYC, Intel Xeon)."]}